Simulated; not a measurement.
{"formula": "LaPd2Au", "space_group": "Pmma", "property": "electric field gradients and quadrupole couplings", "method": {"name": "r²SCAN", "program": "our DFT code", "known_error": "These runs use's own PAW data, which differ from the ground state's."}, "notes": ["The gradients are for atoms at rest. Vzz is the tensor's principal value of largest size. A coupling is the size of eQVzz/h, for the isotope's tabulated quadrupole moment Q (Stone, IAEA, INDC(NDS)-0833, 2021). A site's number counts its element's sites in the structure's order.", "Spin–orbit coupling is left out, which can move the gradients at and beside Au. In our tests it moved some heavy elements' by next to nothing, and Bi's in Bi₂Se₃ by over half."], "caution": "Some of these results are doubtful; see the notes after them.", "structure": {"cell": {"a": 5.408, "b": 4.368, "c": 6.974}, "sites": [["La", "2e", 0.25, 0, 0.2911], ["Pd", "2b", 0, 0.5, 0], ["Pd", "2e", 0.25, 0, 0.866], ["Au", "2f", 0.25, 0.5, 0.624]], "relaxed_in": "r²SCAN", "starting_structure": "a calculated one from the Alexandria database"}, "values": {"sites": {"La": {"Vzz_1e21_V_per_m2": 1.83, "asymmetry": 0.5, "isotope": "139La", "quadrupole_coupling_size_MHz": 9.12, "highest_NQR_line_MHz": 1.91}, "Pd1": {"Vzz_1e21_V_per_m2": -9.11, "asymmetry": 0.9, "isotope": "105Pd", "quadrupole_coupling_size_MHz": 145, "highest_NQR_line_MHz": 39.1}, "Pd2": {"Vzz_1e21_V_per_m2": -12.7, "asymmetry": 0.32, "isotope": "105Pd", "quadrupole_coupling_size_MHz": 203, "highest_NQR_line_MHz": 59.7}, "Au": {"Vzz_1e21_V_per_m2": -14.3, "asymmetry": 0.05, "Vzz_axis": "along c", "isotope": "197Au", "quadrupole_coupling_size_MHz": 189, "highest_NQR_line_MHz": 94.5}}}, "ground_state": {"method": "r²SCAN", "program": "our DFT code", "energy_above_hull_meV_per_atom": 22, "magnetic_order": "none"}, "notes_on_the_results": {"notes": ["By Löwdin's projections in our DFT code, Au's d orbitals hold 9.66 electrons, and dxy + dx²−y² − (dxz + dyz)/2 − dz² is +0.02, with z along the axis of Vzz. These counts move charge from anions to cations, so they compare only between sites with like neighbours, and to about 0.03 electron. A positive imbalance makes Vzz more positive, but uneven p orbitals, which aren't counted, often outweigh it.", "The gradient at Pd1 and Pd2 is what is left of large parts that cancel. In our repeats of gradients over 0.3 × 10²¹ V/m² that passed our other checks, our DFT code's and VASP's sizes differed by over a quarter at 3 of 36 sites of Pd.", "The gradient at Au is less sure than the known error says. Those of linear gold(I) were 11 to 38% too small, and those of square-planar gold(III) up to 1.9 mm/s off, most of all where the measured one is near zero.", "At La, Pd1 and Pd2, a coarser mesh of k-points may change the gradient by up to a quarter, or by 0.04 × 10²¹ V/m² where it is small.", "Where the asymmetry is near 1, Vzz's sign and axis say little."]}, "run_times": {"this_property": ["Our DFT code, r²SCAN single point with electric field gradients (8 atoms, 2,464 k-points): 2.1 min on 4 vCPUs (Intel Xeon).", "Our DFT code, r²SCAN single point with electric field gradients on a coarser k-mesh as a check (8 atoms, 1,134 k-points): 97 s on 4 vCPUs (Intel Xeon).", "Our DFT code, r²SCAN single point (8 atoms, 560 k-points): 37 s on 4 vCPUs (AMD EPYC).", "Together these used 17 vCPU-minutes."]}}